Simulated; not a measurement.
{"formula": "SrGe2F6", "space_group": "C2/c", "property": "lattice thermal conductivity", "of": {"temperature_K": 600}, "method": {"name": "the phonons' Boltzmann equation with three-phonon, four-phonon and isotope scattering, and wave-like tunnelling between branches, on forces from r²SCAN", "program": "The DFT code, phono3py 4.13 and FourPhonon 1.3, with our own scripts for the force constants", "known_error": "In our tests near 300 K, some in PBEsol, crystals that were too anharmonic for this method or had imaginary modes came out at 0.3 to 4 times the measured value."}, "notes": ["The crystal is taken as perfectly ordered, and any mixing of its elements on one kind of site, as in a solid solution, would usually lower the conductivity, and greatly if their masses differ widely.", "An element's sites are numbered in the order in which the structure lists them.", "Wavevectors q are in the reciprocal axes of the conventional cell.", "The remaining notes are on the crystal's structure and ground state.", "The gap of a halide in r²SCAN is typically 25 to 35% too narrow, by our tests."], "caution": "Some of these results are doubtful; see the notes after them.", "structure": {"cell": {"a": 10.221, "b": 11.453, "c": 7.892, "beta": 132.78}, "sites": [["Sr", "4e", 0, 0.0772, 0.25], ["Ge", "8f", 0.1314, 0.3818, 0.1392], ["F", "8f", 0.1193, 0.0897, 0.6774], ["F", "8f", 0.1726, 0.2333, 0.259], ["F", "8f", 0.1812, 0.4427, 0.3958]], "relaxed_in": "r²SCAN", "starting_structure": "a calculated one from the Alexandria database"}, "values": {"conductivity_W_per_m_K": null}, "ground_state": {"method": "r²SCAN", "program": "dft", "energy_above_hull_meV_per_atom": 87, "magnetic_order": "none"}, "notes_on_the_results": {"notes": ["The conductivity isn't settled, since in displacements as large as thermal motion's at 600 K the cubic forces are 30.6% of the harmonic ones, and we trust force constants of the lattice at rest only up to 30%. The fitted force constants give no imaginary phonon.", "Its phonons' widths are on average 49.2% of their frequencies, counting none as over 100%, where we trust this perturbation theory only up to 8%. Without four-phonon scattering, whose calculated rates are unsure once they are so high, the mean width would be 20.3%. The solution itself came to 0.63 W/(m K), as a mean over directions. That and the figures below may be far off, and count as no values. In our tests, crystals that were too anharmonic mostly came out at 0.4 to 0.9 times their measured conductivities, but CuI at 4 times. The force constants were fitted to the forces in 78 randomly displaced supercells, with Born charges found by perturbation theory with r²SCAN.", "By direction, the solution came to 0.59 W/(m K) along a, 0.72 along b and 0.65 along c, and its principal values are 0.53, 0.65 and 0.72. The lowest lies 3° from the normal to b and c.", "The heat capacity is 2.12 MJ/(m³ K). In displacements as large as classical thermal motion's, the cubic forces are 31% of the harmonic ones. The strongest bonds set that figure, which says little of a loosely held atom. Over all the modes, most of which carry little heat, the phonons' widths are on average 49.2% of their frequencies, and would be 20.3% without four-phonon scattering. Four-phonon collisions make 59% of the scattering of those that carry the heat.", "Half of the heat is carried by phonons below 88 cm⁻¹, and nine tenths below 422, in a spectrum that reaches 565. Half is carried by free paths of over 0.13 nm, in modes that hold 4.4% of the heat capacity. Half is carried by phonons that are faster than 1.4 km/s, and half by those that live longer than 0.11 ps. These medians follow whichever modes still carry the heat, so more scattering can raise them.", "By frequency, in steps of 50 cm⁻¹ from zero, the shares of the heat are 39, 16, 6, 9, 3, 3, 6, 4, 7 and 2%, with 5% above 500. By branch, counted from the lowest at each wavevector, the first 6 carry 15, 10, 9, 2, 2 and 1%, and the other 48 together 60%.", "These are the 8 modes with the largest shares of the heat on this mesh of 350 wavevectors, each with its number of equivalent wavevectors, its frequency, speed and lifetime, and their joint share: branch 3 at q = (0, 1/5, 0), ×2, 18 cm⁻¹, 2.8 km/s, 1.5 ps, 2.8%; branch 1 at q = (1/5, 0, −2/35), ×2, 14 cm⁻¹, 1.9 km/s, 2.4 ps, 2.6%; branch 2 at q = (1/5, 1/5, −1/5), ×4, 16 cm⁻¹, 1.5 km/s, 2.1 ps, 2.4%; branch 1 at q = (0, 1/5, 0), ×2, 9 cm⁻¹, 1.4 km/s, 4.8 ps, 2.2%; branch 1 at q = (1/5, 0, −1/5), ×2, 13 cm⁻¹, 1.7 km/s, 2.3 ps, 2.1%; branch 1 at q = (1/5, 1/5, −1/5), ×4, 10 cm⁻¹, 1.5 km/s, 1.6 ps, 1.8%; branch 2 at q = (0, 0, 1/7), ×2, 13 cm⁻¹, 1.5 km/s, 2.3 ps, 1.8%; branch 3 at q = (0, 1/5, 1/7), ×4, 26 cm⁻¹, 2.4 km/s, 0.45 ps, 1.3%. The modes nearest Γ also stand for the longer waves that the mesh misses, so their shares, and those of the lowest frequencies, depend on the mesh. The four-phonon rates are sampled at random, so the lifetime and share of a mode that is scattered mostly that way can be far off.", "It would be 17% higher without four-phonon scattering, the same with one isotope of each element, and the same by relaxation times. Tunnelling between modes gives 93% of it, or 0.59 W/(m K), which is left out of the shares of the heat above. In grains of 100 nm, whose walls scatter every phonon, it is 0.63 W/(m K), or 100% as much. That includes 0.59 W/(m K) of tunnelling, which was calculated again with the walls' scattering added to the modes' widths. Of the heat in those grains, tunnelling aside, half is carried below 91 cm⁻¹ and nine tenths below 422, and the lowest three branches carry 34%. With tunnelling, the conductivity within such a grain is 0.59 W/(m K) along a, 0.72 along b and 0.65 along c. Tunnelling isn't calculated again for the mean values without four-phonon scattering and with one isotope of each element, but is held at 0.59 W/(m K).", "By the fitted force constants, the lowest optical mode at Γ is 29 cm⁻¹, with 61% of its kinetic energy on F (32% on F3 and 28% on F2) and 38% on Ge; and the lowest mode of the waves that double the cell, at q = (1/2, 1/2, 0), is 17 cm⁻¹, with 47% of its kinetic energy on Ge and 45% on F (27% on F2 and 16% on F3). Under 40 cm⁻¹ the fit can be off by tens of cm⁻¹, and can hide a weak instability. A mode can be low because its atoms are heavy, so these shares needn't show which atom is held most loosely.", "At 600 K its phonons are strongly damped. Heat then also shifts their frequencies, which is left out, and can change the value by a third or more.", "A separate calculation of its harmonic spectrum, by frozen waves, found no imaginary mode at its own wavevectors."]}, "run_times": {"this_property": ["Drawing of randomly displaced supercells: 2 s on 4 vCPUs (AMD EPYC).", "r²SCAN single point, 64 runs: from 6 s (90 atoms, 2 k-points) to 29 s (90 atoms, 4 k-points) on 16 vCPUs, summing to 13 min.", "r²SCAN single point, 18 runs: from 12 s to 25 s (both of those: 54 atoms, 4 k-points) on 4 vCPUs, summing to 5.1 min.", "r²SCAN DFPT permittivity and Born charges with their ground state (18 atoms, 3×3×3 k-mesh, further k-points of its own for the field's response): 13 s on 16 vCPUs (AMD EPYC).", "phono3py and FourPhonon, phonon Boltzmann transport with three-phonon scattering and randomly sampled four-phonon processes, after a fit of force constants to given forces (18 atoms, 350 three-phonon q-points): 5.0 min on 16 vCPUs (AMD EPYC).", "Together these used 5.2 vCPU-hours."]}}